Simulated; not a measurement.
{"formula": "Y2MnCuC", "space_group": "P4/mmm", "property": "magnetic ground state among collinear orders", "method": {"name": "r²SCAN", "program": "dft", "known_error": "On metals of V to Ni other than oxides and halides in our tests, it told rightly whether a magnet has a net moment or is an antiferromagnet in 82 of 96, made strong magnets' net moments 14% too large on average, and gave moments to 13 of 22 that have no magnetic order. Its competing phases and elements may have used any of our builds. Put on one zero, their energies agreed within 0.13 meV per atom in nine of ten, but about one magnetic run in fifty ended in another state."}, "notes": ["The moments are spins alone, and a site's is that within a sphere whose radius is about 0.4 of its atom's shortest bond.", "Plain r²SCAN's moments in the antiferromagnetic metals that we tested were about right where the measured ones are large, but 1 to 2 μB too high where those are about 2 μB or less. Plain r²SCAN also gives moments, small or large, to many metals that have no magnetic order."], "caution": "Some of these results are doubtful; see the notes after them.", "structure": {"cell": {"a": 4.913, "c": 3.872}, "sites": [["Y", "2e", 0, 0.5, 0.5], ["Mn", "1a", 0, 0, 0], ["Cu", "1c", 0.5, 0.5, 0], ["C", "1b", 0, 0, 0.5]], "relaxed_in": "r²SCAN", "starting_structure": "a calculated one from the Alexandria database"}, "values": {"magnetic_order": "antiferromagnetic", "kind_of_order_is_decided_in_this_method": true, "net_moment_μB_per_formula_unit": 0.0, "site_moments_μB": {"Mn": [2.9, -2.9], "Cu": [0.03, -0.03]}, "list_of_orders": [{"order": "the ground state's order (spins opposed in all of the Mn–Mn pairs at 3.85 Å and none at 4.95 Å)", "energy_meV_per_magnetic_atom": -159}, {"order": "spins opposed in all of the Mn–Mn pairs at 3.85 Å and all at 4.95 Å", "energy_meV_per_magnetic_atom": -100}, {"order": "spins opposed in all of the Mn–Mn pairs at 3.85 Å and half at 4.95 Å", "energy_meV_per_magnetic_atom": -69}, {"order": "parallel spins", "energy_meV_per_magnetic_atom": 0}]}, "ground_state": {"method": "r²SCAN", "program": "dft", "energy_above_hull_meV_per_atom": 16}, "notes_on_the_results": {"notes": ["By their coarse meshes of k-points, the list's energies can be several meV off.", "Spins are opposed in all of the Mn–Mn pairs at 3.87 Å and in none at 4.91 Å. The spins form alternating (001) layers, 3.9 Å apart.", "This is the lowest state found from seven collinear starts. The list's distances and energies, per Mn, are from rougher runs with fewer k-points, on the structure relaxed from parallel spins. With the two compared states relaxed and with the full k-points, this state lies 163 meV per Mn below parallel spins. The list leaves out further states, from +32 up."]}}